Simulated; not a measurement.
{"material": "amorphous Ta₀.₈Ca₀.₂O₂.₂ on GaN", "family": "amorphous insulators on GaN and silicon carbide", "design": {"channel": "GaN", "host": "Ta", "guest": "Ca", "share": 0.2, "nitrogen": 0}, "what": "one periodic stack of amorphous Ta₀.₈Ca₀.₂O₂.₂ and GaN(0001), with two interfaces", "formula": "Ca7Ga120Ta28H18N120O86", "method": "Quenched from the melt with the learned potential PET-MAD, and partly relaxed in r²SCAN with the channel's inner planes held. The barriers use this stack's line-up, HSE06 edges for the channel, and dielectric-dependent PBE0 edges for the vibrating glass. The channel is two mirrored halves, whose backs are capped with hydrogen and face each other across a gap.", "check_against_measurements": {"summary": "Barriers for holes were compared with 18 photoemission values from three groups, mostly of simple oxides on GaN. A change of insulator within one group's values was 0.63 eV off, against 1.03 eV for predicting no change, but among the metal oxides alone it was hardly better than predicting no change. Barriers for electrons failed the same check (1.6 eV off, no better than no change), and oxynitrides, the interface's own dipole and the other properties are unchecked.", "properties": {"barrier for holes": {"bar": "missed, with an error in a change of 0.63 eV, where 0.5 was allowed and predicting no change gives 1.03", "least_change_taken_as_resolved": "0.65 eV"}}, "failed": {"barrier for electrons": "an error in a change of 1.63 eV, against a bar of 0.50 and 1.60 for predicting no change"}}, "known_limit": "Against 12 measured cases on GaN and SiC, ten of this method's conduction edges were within about 0.8 eV, as often high as low. MgO's was about 3 eV too low, and that of an oxide of Al and Ti 1.5 eV too high. So a change in the barrier for electrons between insulators was no better than predicting none.", "caveats": ["By our own rule, a cell is partly crystallised if its cations' strongest Bragg peak is over half a perfect crystal's. Glassy ones have 0.15 to 0.4 of it, and some lie between.", "The hybrid's gaps of these glasses can miss those of real films by about 2 eV either way. Silica's is 9.9 eV against a measured 8.9 (Afanas'ev and Stesmans, 2000), and MgO's barriers on GaN are 2.3 eV for holes and 0.1 for electrons, against a measured 1.2 and 2.8 (Supardan and colleagues, 2019)."], "against_photoemission": "This very pair wasn't compared. In the check's Ta₂O₅ on GaN, the insulator's conduction edge over the channel's valence edge is 0.78 eV above one group's measured value, and the barrier for holes is 0.44 eV above one group's measured value. This design may miss by another amount.", "quench_ps": 13.8, "partly_crystallised": false, "strongest_bragg_peak_of_the_cations": 0.268, "barriers_ev": {"electrons": 1.066, "holes": 1.368}, "r2scan_gap_at_one_k_point_ev": 2.248, "largest_force_left_ev_angstrom": 0.585, "structure_from_learned_potential": {"lattice_angstrom": [[9.567, 5.524, 0.0], [-9.567, 5.524, 0.0], [0.0, 0.0, 47.138]], "sites_fractional": [["Ga", 0.9973, 0.4961, 0.5958], ["Ga", 0.1814, 0.8345, 0.5945], ["Ga", 0.0018, 0.0028, 0.5968], ["Ga", 0.1641, 0.3351, 0.5957], ["Ga", 0.3305, 0.6792, 0.5932], ["Ga", 0.3351, 0.1639, 0.5955], ["Ga", 0.4973, 0.507, 0.5946], ["Ga", 0.6736, 0.8393, 0.5925], ["Ga", 0.4818, 0.9834, 0.5933], ["Ga", 0.6632, 0.3326, 0.5987], ["Ga", 0.8292, 0.6675, 0.5965], ["Ga", 0.8307, 0.1667, 0.5955], ["N", 0.156, 0.6591, 0.5799], ["N", 0.332, 0.0015, 0.5784], ["N", 0.1684, 0.1696, 0.5826], ["N", 0.3276, 0.5054, 0.5821], ["N", 0.5054, 0.8326, 0.5799], ["N", 0.4992, 0.3382, 0.583], ["N", 0.6677, 0.6697, 0.5803], ["N", 0.839, 0.0052, 0.5807], ["N", 0.6569, 0.1589, 0.5838], ["N", 0.8314, 0.4998, 0.5834], ["N", 0.0055, 0.834, 0.5848], ["N", 0.996, 0.3315, 0.5815], ["Ga", 0.1646, 0.6652, 0.5393], ["Ga", 0.3331, 0.0004, 0.5385], ["Ga", 0.167, 0.1669, 0.5409], ["Ga", 0.3323, 0.5003, 0.5404], ["Ga", 0.501, 0.8334, 0.539], ["Ga", 0.5003, 0.3338, 0.5411], ["Ga", 0.6669, 0.6667, 0.5396], ["Ga", 0.8348, 0.0014, 0.5399], ["Ga", 0.6654, 0.1661, 0.5412], ["Ga", 0.8331, 0.4999, 0.5413], ["Ga", 0.0008, 0.8334, 0.5414], ["Ga", 0.9998, 0.3334, 0.5403], ["N", 0.0, 0.5, 0.5266], ["N", 0.1667, 0.8333, 0.5266], ["N", 0.0, 0.0, 0.5266], ["N", 0.1667, 0.3333, 0.5266], ["N", 0.3333, 0.6667, 0.5266], ["N", 0.3333, 0.1667, 0.5266], ["N", 0.5, 0.5, 0.5266], ["N", 0.6667, 0.8333, 0.5266], ["N", 0.5, 0.0, 0.5266], ["N", 0.6667, 0.3333, 0.5266], ["N", 0.8333, 0.6667, 0.5266], ["N", 0.8333, 0.1667, 0.5266], ["Ga", 0.0, 0.5, 0.485], ["Ga", 0.1667, 0.8333, 0.485], ["Ga", 0.0, 0.0, 0.485], ["Ga", 0.1667, 0.3333, 0.485], ["Ga", 0.3333, 0.6667, 0.485], ["Ga", 0.3333, 0.1667, 0.485], ["Ga", 0.5, 0.5, 0.485], ["Ga", 0.6667, 0.8333, 0.485], ["Ga", 0.5, 0.0, 0.485], ["Ga", 0.6667, 0.3333, 0.485], ["Ga", 0.8333, 0.6667, 0.485], ["Ga", 0.8333, 0.1667, 0.485], ["N", 0.1667, 0.6667, 0.4715], ["N", 0.3333, 1.0, 0.4715], ["N", 0.1667, 0.1667, 0.4715], ["N", 0.3333, 0.5, 0.4715], ["N", 0.5, 0.8333, 0.4715], ["N", 0.5, 0.3333, 0.4715], ["N", 0.6667, 0.6667, 0.4715], ["N", 0.8333, 1.0, 0.4715], ["N", 0.6667, 0.1667, 0.4715], ["N", 0.8333, 0.5, 0.4715], ["N", 0.0, 0.8333, 0.4715], ["N", 1.0, 0.3333, 0.4715], ["Ga", 0.1667, 0.6667, 0.4299], ["Ga", 0.3333, 1.0, 0.4299], ["Ga", 0.1667, 0.1667, 0.4299], ["Ga", 0.3333, 0.5, 0.4299], ["Ga", 0.5, 0.8333, 0.4299], ["Ga", 0.5, 0.3333, 0.4299], ["Ga", 0.6667, 0.6667, 0.4299], ["Ga", 0.8333, 1.0, 0.4299], ["Ga", 0.6667, 0.1667, 0.4299], ["Ga", 0.8333, 0.5, 0.4299], ["Ga", 0.0, 0.8333, 0.4299], ["Ga", 1.0, 0.3333, 0.4299], ["N", 0.0, 0.5, 0.4164], ["N", 0.1667, 0.8333, 0.4164], ["N", 0.0, 0.0, 0.4164], ["N", 0.1667, 0.3333, 0.4164], ["N", 0.3333, 0.6667, 0.4164], ["N", 0.3333, 0.1667, 0.4164], ["N", 0.5, 0.5, 0.4164], ["N", 0.6667, 0.8333, 0.4164], ["N", 0.5, 0.0, 0.4164], ["N", 0.6667, 0.3333, 0.4164], ["N", 0.8333, 0.6667, 0.4164], ["N", 0.8333, 0.1667, 0.4164], ["Ga", 0.0, 0.5, 0.3748], ["Ga", 0.1667, 0.8333, 0.3748], ["Ga", 0.0, 0.0, 0.3748], ["Ga", 0.1667, 0.3333, 0.3748], ["Ga", 0.3333, 0.6667, 0.3748], ["Ga", 0.3333, 0.1667, 0.3748], ["Ga", 0.5, 0.5, 0.3748], ["Ga", 0.6667, 0.8333, 0.3748], ["Ga", 0.5, 0.0, 0.3748], ["Ga", 0.6667, 0.3333, 0.3748], ["Ga", 0.8333, 0.6667, 0.3748], ["Ga", 0.8333, 0.1667, 0.3748], ["N", 0.1667, 0.6667, 0.3613], ["N", 0.3333, 1.0, 0.3613], ["N", 0.1667, 0.1667, 0.3613], ["N", 0.3333, 0.5, 0.3613], ["N", 0.5, 0.8333, 0.3613], ["N", 0.5, 0.3333, 0.3613], ["N", 0.6667, 0.6667, 0.3613], ["N", 0.8333, 1.0, 0.3613], ["N", 0.6667, 0.1667, 0.3613], ["N", 0.8333, 0.5, 0.3613], ["N", 0.0, 0.8333, 0.3613], ["N", 1.0, 0.3333, 0.3613], ["H", 0.3333, 1.0, 0.3396], ["H", 0.1667, 0.1667, 0.3396], ["H", 0.3333, 0.5, 0.3396], ["H", 0.5, 0.8333, 0.3396], ["H", 0.6667, 0.6667, 0.3396], ["H", 0.6667, 0.1667, 0.3396], ["H", 0.8333, 0.5, 0.3396], ["H", 0.0, 0.8333, 0.3396], ["H", 1.0, 0.3333, 0.3396], ["Ga", 0.0007, 0.5024, 0.9987], ["Ga", 0.167, 0.8344, 0.0001], ["Ga", 0.0011, 0.9999, 0.0011], ["Ga", 0.1801, 0.3333, 1.0], ["Ga", 0.3335, 0.6589, 0.9984], ["Ga", 0.3315, 0.1723, 0.0054], ["Ga", 0.5048, 0.5054, 0.9983], ["Ga", 0.6662, 0.8332, 0.0016], ["Ga", 0.4988, 0.9971, 0.0011], ["Ga", 0.6643, 0.3275, 0.9981], ["Ga", 0.8341, 0.6672, 0.0009], ["Ga", 0.837, 0.1639, 0.9978], ["N", 0.1699, 0.6674, 0.0126], ["N", 0.3326, 0.0031, 0.0137], ["N", 0.1647, 0.1644, 0.0162], ["N", 0.3398, 0.5005, 0.015], ["N", 0.4962, 0.8295, 0.0133], ["N", 0.5031, 0.3368, 0.0127], ["N", 0.6685, 0.6667, 0.0142], ["N", 0.8337, 0.9997, 0.014], ["N", 0.6703, 0.1648, 0.0127], ["N", 0.829, 0.4952, 0.0128], ["N", 0.0005, 0.8332, 0.0142], ["N", 0.0071, 0.3351, 0.0106], ["Ga", 0.1676, 0.6664, 0.0543], ["Ga", 0.3328, 0.9994, 0.0556], ["Ga", 0.1656, 0.1667, 0.0566], ["Ga", 0.3346, 0.5004, 0.0553], ["Ga", 0.4988, 0.8317, 0.0549], ["Ga", 0.502, 0.3358, 0.055], ["Ga", 0.6666, 0.6662, 0.0552], ["Ga", 0.8334, 0.0004, 0.0551], ["Ga", 0.668, 0.1669, 0.0544], ["Ga", 0.8327, 0.4992, 0.0545], ["Ga", 1.0, 0.8335, 0.0553], ["Ga", 0.0012, 0.3337, 0.0537], ["N", 0.0, 0.5, 0.0687], ["N", 0.1667, 0.8333, 0.0687], ["N", 0.0, 0.0, 0.0687], ["N", 0.1667, 0.3333, 0.0687], ["N", 0.3333, 0.6667, 0.0687], ["N", 0.3333, 0.1667, 0.0687], ["N", 0.5, 0.5, 0.0687], ["N", 0.6667, 0.8333, 0.0687], ["N", 0.5, 0.0, 0.0687], ["N", 0.6667, 0.3333, 0.0687], ["N", 0.8333, 0.6667, 0.0687], ["N", 0.8333, 0.1667, 0.0687], ["Ga", 0.0, 0.5, 0.1102], ["Ga", 0.1667, 0.8333, 0.1102], ["Ga", 0.0, 0.0, 0.1102], ["Ga", 0.1667, 0.3333, 0.1102], ["Ga", 0.3333, 0.6667, 0.1102], ["Ga", 0.3333, 0.1667, 0.1102], ["Ga", 0.5, 0.5, 0.1102], ["Ga", 0.6667, 0.8333, 0.1102], ["Ga", 0.5, 0.0, 0.1102], ["Ga", 0.6667, 0.3333, 0.1102], ["Ga", 0.8333, 0.6667, 0.1102], ["Ga", 0.8333, 0.1667, 0.1102], ["N", 0.1667, 0.6667, 0.1238], ["N", 0.3333, 1.0, 0.1238], ["N", 0.1667, 0.1667, 0.1238], ["N", 0.3333, 0.5, 0.1238], ["N", 0.5, 0.8333, 0.1238], ["N", 0.5, 0.3333, 0.1238], ["N", 0.6667, 0.6667, 0.1238], ["N", 0.8333, 1.0, 0.1238], ["N", 0.6667, 0.1667, 0.1238], ["N", 0.8333, 0.5, 0.1238], ["N", 0.0, 0.8333, 0.1238], ["N", 1.0, 0.3333, 0.1238], ["Ga", 0.1667, 0.6667, 0.1653], ["Ga", 0.3333, 1.0, 0.1653], ["Ga", 0.1667, 0.1667, 0.1653], ["Ga", 0.3333, 0.5, 0.1653], ["Ga", 0.5, 0.8333, 0.1653], ["Ga", 0.5, 0.3333, 0.1653], ["Ga", 0.6667, 0.6667, 0.1653], ["Ga", 0.8333, 1.0, 0.1653], ["Ga", 0.6667, 0.1667, 0.1653], ["Ga", 0.8333, 0.5, 0.1653], ["Ga", 0.0, 0.8333, 0.1653], ["Ga", 1.0, 0.3333, 0.1653], ["N", 0.0, 0.5, 0.1789], ["N", 0.1667, 0.8333, 0.1789], ["N", 0.0, 0.0, 0.1789], ["N", 0.1667, 0.3333, 0.1789], ["N", 0.3333, 0.6667, 0.1789], ["N", 0.3333, 0.1667, 0.1789], ["N", 0.5, 0.5, 0.1789], ["N", 0.6667, 0.8333, 0.1789], ["N", 0.5, 0.0, 0.1789], ["N", 0.6667, 0.3333, 0.1789], ["N", 0.8333, 0.6667, 0.1789], ["N", 0.8333, 0.1667, 0.1789], ["Ga", 0.0, 0.5, 0.2204], ["Ga", 0.1667, 0.8333, 0.2204], ["Ga", 0.0, 0.0, 0.2204], ["Ga", 0.1667, 0.3333, 0.2204], ["Ga", 0.3333, 0.6667, 0.2204], ["Ga", 0.3333, 0.1667, 0.2204], ["Ga", 0.5, 0.5, 0.2204], ["Ga", 0.6667, 0.8333, 0.2204], ["Ga", 0.5, 0.0, 0.2204], ["Ga", 0.6667, 0.3333, 0.2204], ["Ga", 0.8333, 0.6667, 0.2204], ["Ga", 0.8333, 0.1667, 0.2204], ["N", 0.1667, 0.6667, 0.234], ["N", 0.3333, 1.0, 0.234], ["N", 0.1667, 0.1667, 0.234], ["N", 0.3333, 0.5, 0.234], ["N", 0.5, 0.8333, 0.234], ["N", 0.5, 0.3333, 0.234], ["N", 0.6667, 0.6667, 0.234], ["N", 0.8333, 1.0, 0.234], ["N", 0.6667, 0.1667, 0.234], ["N", 0.8333, 0.5, 0.234], ["N", 0.0, 0.8333, 0.234], ["N", 1.0, 0.3333, 0.234], ["H", 0.3333, 1.0, 0.2556], ["H", 0.1667, 0.1667, 0.2556], ["H", 0.3333, 0.5, 0.2556], ["H", 0.5, 0.8333, 0.2556], ["H", 0.6667, 0.6667, 0.2556], ["H", 0.6667, 0.1667, 0.2556], ["H", 0.8333, 0.5, 0.2556], ["H", 0.0, 0.8333, 0.2556], ["H", 1.0, 0.3333, 0.2556], ["O", 0.0978, 0.3311, 0.9319], ["Ta", 0.3586, 0.4665, 0.9403], ["O", 0.1219, 0.1293, 0.908], ["O", 0.695, 0.0261, 0.6815], ["O", 0.2126, 0.5097, 0.6824], ["O", 0.5421, 0.5461, 0.9582], ["O", 0.3045, 0.5355, 0.9074], ["O", 0.9543, 0.6245, 0.8514], ["O", 0.7612, 0.5441, 0.8067], ["O", 0.4351, 0.3835, 0.9113], ["O", 0.6946, 0.8708, 0.6321], ["O", 0.1125, 0.4948, 0.7358], ["Ta", 0.6333, 0.5892, 0.7936], ["Ta", 0.0097, 0.691, 0.9388], ["O", 0.1306, 0.7382, 0.7214], ["O", 0.6092, 0.2434, 0.7802], ["O", 0.2929, 0.7359, 0.8568], ["O", 0.8612, 0.9138, 0.9234], ["Ca", 0.1981, 0.161, 0.658], ["Ta", 0.9575, 0.5988, 0.8089], ["O", 0.6267, 0.0639, 0.9151], ["Ta", 0.0553, 0.3801, 0.6627], ["O", 0.3568, 0.981, 0.8393], ["Ta", 0.0442, 0.8235, 0.7022], ["O", 0.9017, 0.3822, 0.905], ["O", 0.5193, 0.7469, 0.6767], ["Ta", 0.6079, 0.2336, 0.7403], ["Ta", 0.3022, 0.5237, 0.7255], ["Ca", 0.0189, 0.3751, 0.7792], ["O", 0.9232, 0.8689, 0.7276], ["O", 0.7756, 0.6626, 0.634], ["O", 0.0911, 0.8543, 0.9059], ["Ta", 0.8429, 0.0303, 0.6587], ["O", 0.7549, 0.2015, 0.8528], ["O", 0.279, 0.3442, 0.7136], ["O", 0.0403, 0.7975, 0.8075], ["O", 0.2342, 0.144, 0.8055], ["O", 0.9953, 0.1878, 0.6811], ["O", 0.1563, 0.3345, 0.6352], ["Ta", 0.5272, 0.8929, 0.7021], ["O", 0.0348, 0.0552, 0.9643], ["O", 0.8112, 0.7935, 0.863], ["O", 0.3223, 0.5927, 0.962], ["O", 0.1861, 0.3808, 0.8153], ["Ca", 0.5076, 0.1637, 0.6622], ["O", 0.4539, 0.273, 0.7396], ["O", 0.3284, 0.1067, 0.6315], ["O", 0.1005, 0.224, 0.766], ["O", 0.6413, 0.715, 0.8192], ["O", 0.1169, 0.6388, 0.9142], ["Ta", 0.2152, 0.9693, 0.815], ["Ca", 0.0678, 0.1216, 0.7238], ["O", 0.8443, 0.6943, 0.9613], ["Ta", 0.4857, 0.3933, 0.7065], ["O", 0.706, 0.6643, 0.7581], ["O", 0.6474, 0.581, 0.6861], ["Ta", 0.4608, 0.883, 0.8334], ["Ta", 0.7272, 0.7406, 0.7195], ["O", 0.8512, 0.1756, 0.6348], ["O", 0.5547, 0.0535, 0.7297], ["O", 0.5974, 0.0413, 0.8129], ["O", 0.418, 0.3093, 0.6729], ["Ta", 0.7263, 0.7433, 0.9366], ["O", 0.3527, 0.0786, 0.9184], ["Ta", 0.248, 0.5713, 0.8389], ["O", 0.3793, 0.7279, 0.7251], ["Ta", 0.5122, 0.342, 0.8796], ["O", 0.3004, 0.4883, 0.7644], ["Ta", 0.9487, 0.7572, 0.8748], ["Ca", 0.8133, 0.5154, 0.6641], ["O", 0.6162, 0.2734, 0.8985], ["Ta", 0.7718, 0.2072, 0.8916], ["Ta", 0.954, 0.5223, 0.7269], ["O", 0.5739, 0.2923, 0.8404], ["O", 0.141, 0.8315, 0.9615], ["O", 0.9768, 0.5883, 0.7676], ["O", 0.157, 0.0161, 0.697], ["O", 0.1259, 0.583, 0.8085], ["O", 0.6667, 0.8238, 0.9629], ["O", 0.6665, 0.8608, 0.7275], ["O", 0.9843, 0.0165, 0.6356], ["O", 0.8484, 0.1492, 0.959], ["O", 0.8531, 0.658, 0.9095], ["Ta", 0.11, 0.4715, 0.9052], ["O", 0.4915, 0.5659, 0.6312], ["O", 0.5773, 0.857, 0.8589], ["Ta", 0.259, 0.315, 0.7892], ["O", 0.6155, 0.2807, 0.9602], ["O", 0.4077, 0.9282, 0.681], ["O", 0.8027, 0.8493, 0.6801], ["O", 0.2806, 0.3224, 0.9682], ["O", 0.3346, 0.1955, 0.8671], ["O", 0.6321, 0.3345, 0.7031], ["Ta", 0.6361, 0.6929, 0.6542], ["Ta", 0.6038, 0.696, 0.8635], ["O", 0.1101, 0.4512, 0.8652], ["O", 0.0321, 0.4982, 0.6354], ["O", 0.0388, 0.7518, 0.6667], ["O", 0.8846, 0.1317, 0.8978], ["O", 0.9773, 0.5399, 0.9617], ["O", 0.3922, 0.7409, 0.807], ["O", 0.9464, 0.4375, 0.6896], ["O", 0.4634, 0.4226, 0.793], ["O", 0.2894, 0.9384, 0.7837], ["O", 0.5011, 0.5695, 0.723], ["Ca", 0.2342, 0.7276, 0.6635], ["O", 0.4654, 0.9882, 0.963], ["Ta", 0.674, 0.2396, 0.8186], ["Ta", 0.9677, 0.1199, 0.9348], ["Ta", 0.5249, 0.1264, 0.936], ["O", 0.412, 0.5717, 0.85], ["O", 0.6037, 0.6944, 0.9043], ["O", 0.6753, 0.332, 0.6365], ["O", 0.8624, 0.3804, 0.8096], ["Ca", 0.2532, 0.7382, 0.7655], ["O", 0.8645, 0.6211, 0.7126], ["Ta", 0.2087, 0.0481, 0.892], ["O", 0.3256, 0.8214, 0.6193], ["O", 0.6119, 0.5219, 0.8643], ["O", 0.1031, 0.9367, 0.8573], ["O", 0.8143, 0.3437, 0.7418]]}, "structure_after_r2scan": {"lattice_angstrom": [[9.567, 5.524, 0.0], [-9.567, 5.524, 0.0], [0.0, 0.0, 47.138]], "sites_fractional": [["Ga", 0.9981, 0.496, 0.5959], ["Ga", 0.1814, 0.834, 0.5947], ["Ga", 0.0017, 0.0022, 0.5969], ["Ga", 0.1641, 0.3345, 0.5959], ["Ga", 0.3311, 0.6792, 0.5933], ["Ga", 0.335, 0.163, 0.5957], ["Ga", 0.4967, 0.5057, 0.5945], ["Ga", 0.6729, 0.8387, 0.5926], ["Ga", 0.4833, 0.9836, 0.5932], ["Ga", 0.6631, 0.332, 0.599], ["Ga", 0.8286, 0.6669, 0.5968], ["Ga", 0.8312, 0.1668, 0.5958], ["N", 0.1568, 0.6592, 0.5799], ["N", 0.3323, 0.0004, 0.5786], ["N", 0.1683, 0.169, 0.5827], ["N", 0.3276, 0.5051, 0.5823], ["N", 0.5054, 0.8325, 0.5798], ["N", 0.4992, 0.3375, 0.583], ["N", 0.6672, 0.6692, 0.5805], ["N", 0.8387, 0.0049, 0.581], ["N", 0.658, 0.1592, 0.5839], ["N", 0.8317, 0.4995, 0.5836], ["N", 0.005, 0.8334, 0.5849], ["N", 0.9964, 0.3312, 0.5817], ["Ga", 0.1645, 0.6653, 0.5393], ["Ga", 0.333, 0.0004, 0.5386], ["Ga", 0.167, 0.1669, 0.541], ["Ga", 0.3321, 0.5003, 0.5405], ["Ga", 0.501, 0.8334, 0.5389], ["Ga", 0.5003, 0.3337, 0.5412], ["Ga", 0.6669, 0.6667, 0.5397], ["Ga", 0.8349, 0.0015, 0.54], ["Ga", 0.6655, 0.166, 0.5413], ["Ga", 0.8331, 0.5, 0.5414], ["Ga", 0.0007, 0.8333, 0.5415], ["Ga", 0.9998, 0.3333, 0.5404], ["N", 0.0, 0.5, 0.5266], ["N", 0.1667, 0.8333, 0.5266], ["N", 0.0, 0.0, 0.5266], ["N", 0.1667, 0.3333, 0.5266], ["N", 0.3333, 0.6667, 0.5266], ["N", 0.3333, 0.1667, 0.5266], ["N", 0.5, 0.5, 0.5266], ["N", 0.6667, 0.8333, 0.5266], ["N", 0.5, 0.0, 0.5266], ["N", 0.6667, 0.3333, 0.5266], ["N", 0.8333, 0.6667, 0.5266], ["N", 0.8333, 0.1667, 0.5266], ["Ga", 0.0, 0.5, 0.485], ["Ga", 0.1667, 0.8333, 0.485], ["Ga", 0.0, 0.0, 0.485], ["Ga", 0.1667, 0.3333, 0.485], ["Ga", 0.3333, 0.6667, 0.485], ["Ga", 0.3333, 0.1667, 0.485], ["Ga", 0.5, 0.5, 0.485], ["Ga", 0.6667, 0.8333, 0.485], ["Ga", 0.5, 0.0, 0.485], ["Ga", 0.6667, 0.3333, 0.485], ["Ga", 0.8333, 0.6667, 0.485], ["Ga", 0.8333, 0.1667, 0.485], ["N", 0.1667, 0.6667, 0.4715], ["N", 0.3333, 1.0, 0.4715], ["N", 0.1667, 0.1667, 0.4715], ["N", 0.3333, 0.5, 0.4715], ["N", 0.5, 0.8333, 0.4715], ["N", 0.5, 0.3333, 0.4715], ["N", 0.6667, 0.6667, 0.4715], ["N", 0.8333, 1.0, 0.4715], ["N", 0.6667, 0.1667, 0.4715], ["N", 0.8333, 0.5, 0.4715], ["N", 0.0, 0.8333, 0.4715], ["N", 1.0, 0.3333, 0.4715], ["Ga", 0.1667, 0.6667, 0.4299], ["Ga", 0.3333, 1.0, 0.4299], ["Ga", 0.1667, 0.1667, 0.4299], ["Ga", 0.3333, 0.5, 0.4299], ["Ga", 0.5, 0.8333, 0.4299], ["Ga", 0.5, 0.3333, 0.4299], ["Ga", 0.6667, 0.6667, 0.4299], ["Ga", 0.8333, 1.0, 0.4299], ["Ga", 0.6667, 0.1667, 0.4299], ["Ga", 0.8333, 0.5, 0.4299], ["Ga", 0.0, 0.8333, 0.4299], ["Ga", 1.0, 0.3333, 0.4299], ["N", 0.0, 0.5, 0.4164], ["N", 0.1667, 0.8333, 0.4164], ["N", 0.0, 0.0, 0.4164], ["N", 0.1667, 0.3333, 0.4164], ["N", 0.3333, 0.6667, 0.4164], ["N", 0.3333, 0.1667, 0.4164], ["N", 0.5, 0.5, 0.4164], ["N", 0.6667, 0.8333, 0.4164], ["N", 0.5, 0.0, 0.4164], ["N", 0.6667, 0.3333, 0.4164], ["N", 0.8333, 0.6667, 0.4164], ["N", 0.8333, 0.1667, 0.4164], ["Ga", 0.0, 0.5, 0.3748], ["Ga", 0.1667, 0.8333, 0.3748], ["Ga", 0.0, 0.0, 0.3748], ["Ga", 0.1667, 0.3333, 0.3748], ["Ga", 0.3333, 0.6667, 0.3748], ["Ga", 0.3333, 0.1667, 0.3748], ["Ga", 0.5, 0.5, 0.3748], ["Ga", 0.6667, 0.8333, 0.3748], ["Ga", 0.5, 0.0, 0.3748], ["Ga", 0.6667, 0.3333, 0.3748], ["Ga", 0.8333, 0.6667, 0.3748], ["Ga", 0.8333, 0.1667, 0.3748], ["N", 0.1667, 0.6667, 0.3613], ["N", 0.3333, 1.0, 0.3613], ["N", 0.1667, 0.1667, 0.3613], ["N", 0.3333, 0.5, 0.3613], ["N", 0.5, 0.8333, 0.3613], ["N", 0.5, 0.3333, 0.3613], ["N", 0.6667, 0.6667, 0.3613], ["N", 0.8333, 1.0, 0.3613], ["N", 0.6667, 0.1667, 0.3613], ["N", 0.8333, 0.5, 0.3613], ["N", 0.0, 0.8333, 0.3613], ["N", 1.0, 0.3333, 0.3613], ["H", 0.3333, 1.0, 0.3396], ["H", 0.1667, 0.1667, 0.3396], ["H", 0.3333, 0.5, 0.3396], ["H", 0.5, 0.8333, 0.3396], ["H", 0.6667, 0.6667, 0.3396], ["H", 0.6667, 0.1667, 0.3396], ["H", 0.8333, 0.5, 0.3396], ["H", 0.0, 0.8333, 0.3396], ["H", 1.0, 0.3333, 0.3396], ["Ga", 0.0005, 0.503, 0.9988], ["Ga", 0.1675, 0.8364, 0.9994], ["Ga", 0.0023, 0.0001, 0.0016], ["Ga", 0.1813, 0.3339, 0.0008], ["Ga", 0.3318, 0.6565, 0.9986], ["Ga", 0.3288, 0.182, 0.0008], ["Ga", 0.5059, 0.5054, 0.9988], ["Ga", 0.6659, 0.834, 0.0017], ["Ga", 0.4969, 0.998, 0.0005], ["Ga", 0.6633, 0.3268, 0.9983], ["Ga", 0.8343, 0.6673, 0.0008], ["Ga", 0.84, 0.1642, 0.9974], ["N", 0.17, 0.6687, 0.0124], ["N", 0.3319, 0.0088, 0.0122], ["N", 0.1627, 0.1643, 0.0168], ["N", 0.341, 0.5007, 0.0156], ["N", 0.4949, 0.8296, 0.013], ["N", 0.5038, 0.3373, 0.0129], ["N", 0.6696, 0.6684, 0.0143], ["N", 0.8341, 0.9996, 0.0139], ["N", 0.6715, 0.1641, 0.0122], ["N", 0.8291, 0.4955, 0.0128], ["N", 0.0009, 0.8325, 0.0142], ["N", 0.0077, 0.3364, 0.0107], ["Ga", 0.1676, 0.6669, 0.0542], ["Ga", 0.3324, 0.0014, 0.0544], ["Ga", 0.1663, 0.1665, 0.0566], ["Ga", 0.3347, 0.5004, 0.0557], ["Ga", 0.4985, 0.832, 0.0547], ["Ga", 0.5009, 0.3347, 0.0547], ["Ga", 0.6667, 0.6663, 0.0552], ["Ga", 0.8337, 0.0005, 0.055], ["Ga", 0.6681, 0.1667, 0.0542], ["Ga", 0.8323, 0.499, 0.0545], ["Ga", 0.0001, 0.8333, 0.0552], ["Ga", 0.0012, 0.3337, 0.0538], ["N", 0.0, 0.5, 0.0687], ["N", 0.1667, 0.8333, 0.0687], ["N", 0.0, 0.0, 0.0687], ["N", 0.1667, 0.3333, 0.0687], ["N", 0.3333, 0.6667, 0.0687], ["N", 0.3333, 0.1667, 0.0687], ["N", 0.5, 0.5, 0.0687], ["N", 0.6667, 0.8333, 0.0687], ["N", 0.5, 0.0, 0.0687], ["N", 0.6667, 0.3333, 0.0687], ["N", 0.8333, 0.6667, 0.0687], ["N", 0.8333, 0.1667, 0.0687], ["Ga", 0.0, 0.5, 0.1102], ["Ga", 0.1667, 0.8333, 0.1102], ["Ga", 0.0, 0.0, 0.1102], ["Ga", 0.1667, 0.3333, 0.1102], ["Ga", 0.3333, 0.6667, 0.1102], ["Ga", 0.3333, 0.1667, 0.1102], ["Ga", 0.5, 0.5, 0.1102], ["Ga", 0.6667, 0.8333, 0.1102], ["Ga", 0.5, 0.0, 0.1102], ["Ga", 0.6667, 0.3333, 0.1102], ["Ga", 0.8333, 0.6667, 0.1102], ["Ga", 0.8333, 0.1667, 0.1102], ["N", 0.1667, 0.6667, 0.1238], ["N", 0.3333, 1.0, 0.1238], ["N", 0.1667, 0.1667, 0.1238], ["N", 0.3333, 0.5, 0.1238], ["N", 0.5, 0.8333, 0.1238], ["N", 0.5, 0.3333, 0.1238], ["N", 0.6667, 0.6667, 0.1238], ["N", 0.8333, 1.0, 0.1238], ["N", 0.6667, 0.1667, 0.1238], ["N", 0.8333, 0.5, 0.1238], ["N", 0.0, 0.8333, 0.1238], ["N", 1.0, 0.3333, 0.1238], ["Ga", 0.1667, 0.6667, 0.1653], ["Ga", 0.3333, 1.0, 0.1653], ["Ga", 0.1667, 0.1667, 0.1653], ["Ga", 0.3333, 0.5, 0.1653], ["Ga", 0.5, 0.8333, 0.1653], ["Ga", 0.5, 0.3333, 0.1653], ["Ga", 0.6667, 0.6667, 0.1653], ["Ga", 0.8333, 1.0, 0.1653], ["Ga", 0.6667, 0.1667, 0.1653], ["Ga", 0.8333, 0.5, 0.1653], ["Ga", 0.0, 0.8333, 0.1653], ["Ga", 1.0, 0.3333, 0.1653], ["N", 0.0, 0.5, 0.1789], ["N", 0.1667, 0.8333, 0.1789], ["N", 0.0, 0.0, 0.1789], ["N", 0.1667, 0.3333, 0.1789], ["N", 0.3333, 0.6667, 0.1789], ["N", 0.3333, 0.1667, 0.1789], ["N", 0.5, 0.5, 0.1789], ["N", 0.6667, 0.8333, 0.1789], ["N", 0.5, 0.0, 0.1789], ["N", 0.6667, 0.3333, 0.1789], ["N", 0.8333, 0.6667, 0.1789], ["N", 0.8333, 0.1667, 0.1789], ["Ga", 0.0, 0.5, 0.2204], ["Ga", 0.1667, 0.8333, 0.2204], ["Ga", 0.0, 0.0, 0.2204], ["Ga", 0.1667, 0.3333, 0.2204], ["Ga", 0.3333, 0.6667, 0.2204], ["Ga", 0.3333, 0.1667, 0.2204], ["Ga", 0.5, 0.5, 0.2204], ["Ga", 0.6667, 0.8333, 0.2204], ["Ga", 0.5, 0.0, 0.2204], ["Ga", 0.6667, 0.3333, 0.2204], ["Ga", 0.8333, 0.6667, 0.2204], ["Ga", 0.8333, 0.1667, 0.2204], ["N", 0.1667, 0.6667, 0.234], ["N", 0.3333, 1.0, 0.234], ["N", 0.1667, 0.1667, 0.234], ["N", 0.3333, 0.5, 0.234], ["N", 0.5, 0.8333, 0.234], ["N", 0.5, 0.3333, 0.234], ["N", 0.6667, 0.6667, 0.234], ["N", 0.8333, 1.0, 0.234], ["N", 0.6667, 0.1667, 0.234], ["N", 0.8333, 0.5, 0.234], ["N", 0.0, 0.8333, 0.234], ["N", 1.0, 0.3333, 0.234], ["H", 0.3333, 1.0, 0.2556], ["H", 0.1667, 0.1667, 0.2556], ["H", 0.3333, 0.5, 0.2556], ["H", 0.5, 0.8333, 0.2556], ["H", 0.6667, 0.6667, 0.2556], ["H", 0.6667, 0.1667, 0.2556], ["H", 0.8333, 0.5, 0.2556], ["H", 0.0, 0.8333, 0.2556], ["H", 1.0, 0.3333, 0.2556], ["O", 0.1204, 0.3247, 0.9323], ["Ta", 0.3525, 0.4528, 0.9407], ["O", 0.1283, 0.1075, 0.9084], ["O", 0.6902, 0.0209, 0.6813], ["O", 0.2053, 0.4984, 0.6831], ["O", 0.5392, 0.5458, 0.9587], ["O", 0.3123, 0.535, 0.9085], ["O", 0.9444, 0.623, 0.8504], ["O", 0.7552, 0.5384, 0.8066], ["O", 0.4362, 0.3765, 0.9133], ["O", 0.6907, 0.867, 0.6322], ["O", 0.1081, 0.4918, 0.7366], ["Ta", 0.6283, 0.5858, 0.7939], ["Ta", 0.0087, 0.6829, 0.9379], ["O", 0.1314, 0.7393, 0.7239], ["O", 0.6057, 0.2301, 0.7813], ["O", 0.2658, 0.7176, 0.8553], ["O", 0.8611, 0.9073, 0.9239], ["Ca", 0.1968, 0.159, 0.6587], ["Ta", 0.9511, 0.5888, 0.8083], ["O", 0.6423, 0.0677, 0.9168], ["Ta", 0.0474, 0.3716, 0.6626], ["O", 0.3282, 0.9734, 0.851], ["Ta", 0.0464, 0.8182, 0.7027], ["O", 0.9096, 0.3786, 0.9091], ["O", 0.5132, 0.7417, 0.6764], ["Ta", 0.6035, 0.2252, 0.7415], ["Ta", 0.2963, 0.516, 0.7253], ["Ca", 0.0115, 0.3601, 0.7792], ["O", 0.9218, 0.8636, 0.7274], ["O", 0.7753, 0.6609, 0.6343], ["O", 0.0902, 0.8403, 0.903], ["Ta", 0.8387, 0.0244, 0.6586], ["O", 0.7662, 0.2124, 0.8541], ["O", 0.2734, 0.3351, 0.7142], ["O", 0.0471, 0.7928, 0.8059], ["O", 0.2369, 0.1291, 0.8029], ["O", 0.9908, 0.1812, 0.6812], ["O", 0.154, 0.3313, 0.6354], ["Ta", 0.5241, 0.8872, 0.7023], ["O", 0.0447, 0.0462, 0.9644], ["O", 0.8001, 0.7941, 0.8644], ["O", 0.3081, 0.5719, 0.9635], ["O", 0.1816, 0.3656, 0.8155], ["Ca", 0.5049, 0.1598, 0.6626], ["O", 0.4463, 0.2608, 0.7404], ["O", 0.3274, 0.106, 0.6317], ["O", 0.0951, 0.2121, 0.7661], ["O", 0.6345, 0.707, 0.8205], ["O", 0.1241, 0.6333, 0.9149], ["Ta", 0.2051, 0.9613, 0.8201], ["Ca", 0.0606, 0.1132, 0.724], ["O", 0.841, 0.6897, 0.9612], ["Ta", 0.4802, 0.385, 0.7077], ["O", 0.7034, 0.6623, 0.7584], ["O", 0.6452, 0.5798, 0.6867], ["Ta", 0.4264, 0.8695, 0.8332], ["Ta", 0.7269, 0.7361, 0.7199], ["O", 0.8508, 0.1755, 0.6353], ["O", 0.5514, 0.0451, 0.7306], ["O", 0.5834, 0.0358, 0.8182], ["O", 0.4167, 0.3043, 0.6736], ["Ta", 0.7203, 0.7373, 0.9375], ["O", 0.3598, 0.0679, 0.9156], ["Ta", 0.2418, 0.5568, 0.8378], ["O", 0.3763, 0.7211, 0.7256], ["Ta", 0.5113, 0.3384, 0.8803], ["O", 0.2912, 0.4761, 0.7643], ["Ta", 0.9353, 0.7507, 0.8748], ["Ca", 0.8142, 0.5135, 0.6642], ["O", 0.6216, 0.273, 0.8987], ["Ta", 0.7838, 0.2087, 0.8929], ["Ta", 0.9484, 0.5144, 0.7275], ["O", 0.5706, 0.2886, 0.8415], ["O", 0.1359, 0.8239, 0.9608], ["O", 0.9636, 0.5814, 0.7672], ["O", 0.156, 0.0115, 0.6976], ["O", 0.1167, 0.5676, 0.8071], ["O", 0.6649, 0.8241, 0.963], ["O", 0.6638, 0.8548, 0.7274], ["O", 0.9825, 0.0145, 0.6356], ["O", 0.865, 0.1462, 0.959], ["O", 0.8489, 0.6494, 0.9094], ["Ta", 0.1167, 0.4656, 0.906], ["O", 0.4907, 0.5598, 0.6315], ["O", 0.5483, 0.8424, 0.8586], ["Ta", 0.2558, 0.3042, 0.7887], ["O", 0.6128, 0.2775, 0.9604], ["O", 0.4032, 0.9235, 0.6821], ["O", 0.8001, 0.8471, 0.6799], ["O", 0.2933, 0.3084, 0.9711], ["O", 0.3293, 0.2043, 0.8673], ["O", 0.631, 0.3336, 0.7049], ["Ta", 0.6333, 0.6883, 0.6544], ["Ta", 0.5936, 0.6953, 0.8641], ["O", 0.1097, 0.4403, 0.8664], ["O", 0.0294, 0.4948, 0.6356], ["O", 0.0457, 0.7461, 0.6674], ["O", 0.9003, 0.1358, 0.8976], ["O", 0.9745, 0.5342, 0.9614], ["O", 0.3851, 0.7182, 0.8091], ["O", 0.9412, 0.4286, 0.6898], ["O", 0.4592, 0.4184, 0.7932], ["O", 0.3178, 0.9112, 0.7993], ["O", 0.4943, 0.5599, 0.7235], ["Ca", 0.2389, 0.7208, 0.6632], ["O", 0.4676, 0.9867, 0.9622], ["Ta", 0.6713, 0.234, 0.8206], ["Ta", 0.9785, 0.1087, 0.9346], ["Ta", 0.5302, 0.1258, 0.9353], ["O", 0.4018, 0.561, 0.8521], ["O", 0.6008, 0.6947, 0.9049], ["O", 0.6723, 0.3292, 0.6368], ["O", 0.8581, 0.3747, 0.8093], ["Ca", 0.2525, 0.7276, 0.7675], ["O", 0.8664, 0.6185, 0.7119], ["Ta", 0.2171, 0.0353, 0.8891], ["O", 0.3269, 0.8199, 0.6198], ["O", 0.6041, 0.5189, 0.8659], ["O", 0.0823, 0.9335, 0.8555], ["O", 0.8108, 0.3354, 0.7423]]}, "definitions": "The barrier for holes is the channel's valence edge less the insulator's, and that for electrons is the insulator's conduction edge less the channel's. By our own rule, the glass's valence edge passes over one filled level for every 20 anions, which in oxides usually puts it 0.2 to 0.7 eV under the highest, and with nitrogen can put it further. Its conduction edge passes over up to as many empty levels that are spread over fewer than ten atoms.", "run_times": ["r²SCAN and HSE06 on the channel's crystal (4 atoms): 11 s on 16 vCPUs (Intel Xeon).", "melt, quench and vibrations of the glass with PET-MAD, 6 runs (96 atoms): 1,748 to 2,634 s each on 4 vCPUs (AMD EPYC).", "r²SCAN relaxation of the glass in the DFT code, 6 runs (96 atoms): 156 to 643 s each on 16 vCPUs (AMD EPYC, Intel Xeon).", "levels of the glass in the DFT code, once with HSE06 and twice with dielectric-dependent PBE0, 6 runs (96 atoms): 288 to 598 s each on 16 vCPUs (Intel Xeon).", "melt and quench of the insulator on the channel with PET-MAD, 10 runs (289 atoms): 1,158 to 1,967 s each on 16 vCPUs (AMD EPYC, Intel Xeon).", "r²SCAN relaxation of the stack in the DFT code, 10 runs (379 atoms): 460 to 1,231 s each on 16 vCPUs (AMD EPYC, Intel Xeon)."]}